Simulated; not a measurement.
{"formula": "GaAlO3", "space_group": "R32", "property": "Bader charges", "method": {"name": "r²SCAN, with Bader's analysis of the density", "program": "our DFT code", "known_error": "In our tests on over 100 crystals, our DFT code's and VASP's mean charges of an element differed by 0.01 e in the median, and by about 0.3 e at most, in perchlorates, where our DFT code's match a calculation with all the electrons."}, "notes": ["Sites are numbered by element in the order of the structure's list, and are given only where an element's atoms differ by 0.05 e or more.", "A Bader charge is not an oxidation state: in a salt it's usually smaller, and in an alloy it also counts how the atoms share the space.", "Our own script averages the atoms' charges, and gives any maximum of the density on a bond between two like atoms of a non-metal or metalloid to those atoms.", "The remaining notes are on the crystal's structure and ground state.", "The gap in r²SCAN is typically 20 to 30% too narrow, by our tests."], "structure": {"cell": {"a": 4.876, "c": 13.212}, "sites": [["Ga", "6c", 0, 0, 0.1043], ["Al", "6c", 0, 0, 0.3971], ["O", "9d", 0.3165, 0, 0], ["O", "9e", 0.7055, 0, 0.5]], "relaxed_in": "r²SCAN", "starting_structure": "an ordered model of a disordered alloy, made by putting other elements into a structure from the Materials Project or the Crystallography Open Database and relaxing it with the learned potential PET-OMat"}, "values": {"mean_charges_e": {"Ga": 2.01, "Al": 2.59, "O": -1.53}, "charges_of_unlike_sites_e": {"O1": -1.57, "O2": -1.49}, "mean_basin_volumes_Å3": {"Ga": 6.9, "Al": 3.2, "O": 11.7}}, "ground_state": {"method": "r²SCAN", "program": "our DFT code", "energy_above_hull_meV_per_atom": 20, "magnetic_order": "none"}, "run_times": {"this_property": ["Our DFT code, r²SCAN single point with Bader charges (10 atoms, 432 k-points): 14 s on 4 vCPUs (Intel Xeon)."]}}